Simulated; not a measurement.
{"formula": "HgS0.738Te0.262", "space_group": "P3_221", "property": "random alloy", "of": {"alloy": "HgS1-xTex", "x": 0.262}, "method": {"name": "r²SCAN+rVV10 on a special quasirandom cell of 84 atoms, at 0 K and without the entropy of mixing; the gap is HSE06's without spin–orbit coupling, self-consistent on one k-point, plus what a dense mesh adds in the end members, and with degenerate band edges averaged", "program": "The DFT code, and icet 4.0 for the arrangement", "known_error": "In our tests on 150 semiconductors to which it gave 1 to 4 eV, HSE06 missed the measured gap by 0.3 eV on average, and was up to about 1 eV too narrow in ionic ones; in 15 alloys, mostly of tetrahedral semiconductors, its bowing was 0.2 eV off on average."}, "notes": ["The gap with spin–orbit coupling is HSE06's, less the 0.02 eV that the coupling takes from the end members' gaps in r²SCAN+rVV10, in proportion.", "The distances are means over each shared site's 2 nearest atoms."], "structure": {"cell": {"a": 4.302, "c": 9.721}, "sites": [["Hg", "3a", 0.2863, 0, "2/3"], [{"S": 0.738, "Te": 0.262}, "3b", 0.5025, 0, "1/6"]], "relaxed_in": "r²SCAN+rVV10", "starting_structure": "one between the relaxed HgS and HgTe, both begun in the structure of HgS, which is a measured one from the Crystallography Open Database"}, "values": {"band_gap_eV": 1.71, "band_gap_with_spin_orbit_eV": 1.69, "gap_type": "indirect", "valence_top_at": "A", "conduction_bottom_at": "Γ", "least_direct_gap_eV": 1.82, "bowing_at_this_x_eV": 1.11, "end_members_gaps_in_this_structure_eV": {"HgS": 2.21, "HgTe": 0.96}, "mixing_energy_meV_per_atom": 21.7, "interaction_parameter_eV_per_shared_site": 0.225, "formation_energy_eV_per_atom": -0.197, "density_g_per_cm3": 8.24, "volume_Å3_per_atom": 25.97, "volume_above_vegards_law_percent": 1.6, "mean_nearest_neighbour_distances_Å": {"Hg–S": 2.4, "Hg–Te": 2.66}}, "ground_state": {"method": "r²SCAN+rVV10", "program": "dft", "energy_above_hull_meV_per_atom": 24}, "notes_on_the_results": {"notes": ["The bowing is of the gap from A to Γ, which is 2.27 eV in HgS and 0.96 in HgTe.", "The structure is the supercell's average, in HgS's symmetry, and the atoms lie up to 0.30 Å from its sites. A learned potential took the relaxation's first steps, and DFT finished it.", "The formation energy is relative to solid Hg, orthorhombic S₈ and trigonal Te."]}, "run_times": {"this_property": ["r²SCAN+rVV10 single point, 2 runs (6 atoms): 3 s (50 k-points) and 11 s (81 k-points, spin-polarised) on 4 vCPUs.", "r²SCAN+rVV10 relaxation (6 atoms, 81 k-points, 7 steps): 7 s on 4 vCPUs (AMD EPYC 9R45).", "r²SCAN+rVV10 relaxation (6 atoms, 300 k-points, 4 steps): 8 s on 16 vCPUs (Intel Xeon).", "r²SCAN+rVV10 single point with band energies, 3 runs (6 atoms, 72 k-points): from 4 s (bands at 20 k-points) to 17 s (bands at 69 k-points) on 4 vCPUs, summing to 25 s.", "r²SCAN+rVV10+SOC single point with band energies (6 atoms, 50 k-points, bands at 10 k-points): 6 s on 4 vCPUs (AMD EPYC).", "The learned potential PET-MAD, first guess at the structure, which DFT may not use (6 atoms): 12 s on 4 vCPUs (AMD EPYC).", "r²SCAN+rVV10 single point, 4 runs (6 atoms): from 10 s (75 k-points, spin-polarised) to 15 s (112 k-points) on 4 vCPUs (AMD EPYC), summing to 46 s.", "r²SCAN+rVV10 relaxation, 2 runs (6 atoms): 16 s (75 k-points, 7 steps) and 18 s (144 k-points, 6 steps) on 4 vCPUs (AMD EPYC).", "r²SCAN+rVV10 relaxation, 2 runs: 7 s (6 atoms, 243 k-points, 2 steps) and 2.8 min (84 atoms, 2×2×2 k-mesh, 7 steps) on 16 vCPUs (AMD EPYC).", "r²SCAN+rVV10 single point with band energies, 6 runs (6 atoms): from 6 s (14 k-points, bands at 6 k-points) to 25 s (144 k-points, bands at 113 k-points) on 4 vCPUs (AMD EPYC), summing to 71 s.", "r²SCAN+rVV10 single point with band energies (84 atoms, 1 k-point, bands at 7 k-points): 51 s on 16 vCPUs (AMD EPYC).", "The learned potential PET-MAD, relaxations of the shaken end members, with the choice of their supercell (84 atoms): 64 s on 4 vCPUs (AMD EPYC).", "HSE06 single point with band energies, 4 runs (6 atoms, bands at 6 k-points): from 22 s (14 k-points) to 48 s (108 k-points) on 16 vCPUs (AMD EPYC), summing to 2.2 min.", "icet and the learned potential PET-MAD, search for a special quasirandom structure, and its relaxation to start DFT from (84 atoms): 68 s on 4 vCPUs (AMD EPYC).", "r²SCAN+rVV10+SOC single point with band energies, 2 runs (6 atoms, 14 k-points, bands at 6 k-points): 12 to 19 s each on 4 vCPUs (AMD EPYC).", "HSE06 single point with unfolded bands (84 atoms, 1 k-point, bands at 4 k-points): 36 min on 32 vCPUs (AMD EPYC).", "Together these used 21 vCPU-hours.", "Of these, the runs added for a random alloy's supercell (methods run: r²SCAN+rVV10, a learned potential, HSE06, r²SCAN+rVV10+SOC) used 21 vCPU-hours.", "A calculation may also rest on runs that weren't added for it.", "Its runs, timed or not, include those on its pure end members."]}}